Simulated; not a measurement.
{"subject": "Diffusion of the O vacancy, at charge 0, along the (110) twin boundary of HfO2 (monoclinic)", "series": ["Vacancies, alone or with a guest, diffusing along the (110) twin boundary of HfO2 (monoclinic), in which the moving element or its charge changes", "Diffusion of the O vacancy, at charge 0, along grain boundaries of HfO2 (monoclinic), in which the boundary changes"], "method": "Plane-wave PAW r²SCAN, at a cutoff of 540 eV, with no spin–orbit coupling, zero-point energy, tunnelling or entropy. The periodic cell has 324 sites and one defect, 9.5 Å from its images. Its size is fixed, as are the atoms at its second boundary, 16.4 Å away. The perfect crystal's cell has 240 sites, and meshes that are about as dense. A learned potential proposed the defect's forms and the hops between them, some of several atoms at once, within about 4.5 Å of the boundary. An optimiser of ours then relaxed on r²SCAN's forces the forms that might be lowest, and the forms and saddles of the lowest routes, aiming at 0.03 eV/Å, on 2 k-points and with a Gaussian smearing of 0.01 eV. Those runs had no spin. Hops in which atoms pass from site to site in a ring round the cell were left out. Each relaxed hop was traced from end to end, in steps that move no atom by more than about 0.7 Å, so a short one may have no points but its ends and its top. No frequencies were calculated. Each energy is a single point on 2 k-points, with a search for lower electronic states, extrapolated from a smearing of 0.01 eV. In the hybrids that search is the program's lighter one. The other methods are such single points on r²SCAN's deciding structures, on 2 k-points, scaled to their own volume of HfO2: HSE06 (510 eV, lengths × 1), DD-PBE0 (510 eV, lengths × 1.001) and PBEsol (510 eV, lengths × 0.9974). Lengths, charges and moments are r²SCAN's. DD-PBE0 is a dielectric-dependent hybrid, whose share of exact exchange, 0.22, is one over r²SCAN's electronic permittivity of the host. Levels are means over the k-points, counted from the perfect crystal's valence edge. One with little share near the defect is the host's. A route is a chain of hops that carries the defect on without end, at least partly along the named direction, and its migration barrier is its highest point over that defect's lowest form. Of the host's atoms only O was sent from site to site, so forms and routes with antisites weren't sought, though any that turned up count. They could raise or lower the barrier. The clean boundary has the crystal's composition, and a strongly bound defect may mean that a real one doesn't. Each migration barrier counts from the lowest state in its own cell, so where the boundary binds the mover it can have a higher one than the crystal and still carry more.", "known_errors": "In random cases with a gap, a second search, twice as hard and on another potential, changed the easiest direction's value by 0.14 eV on average (10% of the mean value), and by over 0.1 eV in 2 of 12, and the other direction's by 0.05 eV on average (3% of the mean value), and by over 0.1 eV in 1 of 10. In tests, mostly of metals' grain boundaries, a new search in a cell of about twice the area changed the easiest direction's value by 0.15 eV on average (8% of the mean value), and by over 0.1 eV in 7 of 12, and the other direction's by 0.13 eV on average (6% of the mean value), and by over 0.1 eV in 3 of 11. One ordered boundary or interface at 0 K isn't a real one, which is more disordered and has many routes.", "lab_check": "This sort missed its lab check, of migration barriers in oxides. The mean error of r²SCAN was 2.69 eV for 6 measured activation energies, none in HfO₂ (75% of their size, with all of ours too low). Differences between movers in one oxide were off by 2.33 eV, or 166% of their measured size. A measured one can include the cost of forming the defect, which a migration barrier doesn't.", "clean_boundary": {"method": "r²SCAN", "crystal": "monoclinic", "disorientation_deg": 91.54, "energy_J_m2": 0.547, "excess_volume_A": 0.09, "roomiest_hole_radius_A": 2.13, "roomiest_hole_radius_in_the_bulk_A": 2.03, "repeat_in_coincidence_cells": 1, "found_by": "A search of 1,166 trials on interatomic potentials, ranked by the learned PET-MAD, varied the grains' slide, the boundary's number of atoms and its repeat, at the crystal's composition. r²SCAN relaxed the lowest candidates, and this is the lowest of those that ended soundly, or the simplest that ties with it. A candidate whose thin grains transformed to their middles fell lower, so this form is metastable in this cell."}, "gap_of_the_perfect_crystal_eV": {"r²SCAN": 4.59, "HSE06": 5.68, "DD-PBE0": 6.15, "PBEsol": 4.0}, "doubts": ["Some of these results are doubtful; see the notes after them."], "in_the_perfect_crystal": [{"defect": "the O vacancy", "searched": {"PET-MAD": {"starts": 10, "forms": 2, "paths": 21}, "r²SCAN": {"forms": 2, "paths": 1, "further_tops_looked_at": 2}}, "forms": [{"form": "A", "emptiest_O_site_before_it_was_emptied": {"neighbours_A": {"Hf": [2.14, 2.16, 2.24, 2.25]}, "next_atom_beyond_those_A": 2.53, "Voronoi_volume_A3": 12.2}, "nearest_atom_to_that_site_now_A": 2.13, "levels": {"r²SCAN": {"highest_filled": {"eV": 2.48, "share_near_the_defect": 0.87}, "lowest_empty": {"eV": 4.56, "share_near_the_defect": 0.3}}, "HSE06": {"highest_filled": {"eV": 2.89, "share_near_the_defect": 0.88}, "lowest_empty": {"eV": 5.64, "share_near_the_defect": 0.34}}}, "over_the_lowest_form_eV": {"r²SCAN": 0.0}}, {"form": "B", "emptiest_O_site_before_it_was_emptied": {"neighbours_A": {"Hf": [2.04, 2.05, 2.14]}, "next_atom_beyond_those_A": 2.53, "Voronoi_volume_A3": 13.2}, "nearest_atom_to_that_site_now_A": 1.97, "levels": {"r²SCAN": {"highest_filled": {"eV": 3.01, "share_near_the_defect": 0.87}, "lowest_empty": {"eV": 4.75, "share_near_the_defect": 0.04}}}, "over_the_lowest_form_eV": {"r²SCAN": 0.08}}], "main_hops": [{"hop": 1, "between_forms": ["B", "B"], "atoms_that_move_A": [["O", 2.69]], "O_at_the_top": {"neighbours_A": {"Hf": [1.97, 2.22, 2.34]}, "next_atom_beyond_those_A": 2.64, "Voronoi_volume_A3": 14.1, "Bader_charge_e": -1.49, "moment_muB": 0.01}, "levels": {"r²SCAN": {"highest_filled": {"eV": 3.35, "share_near_the_defect": 0.87}, "lowest_empty": {"eV": 4.5, "share_near_the_defect": 0.75}}, "HSE06": {"highest_filled": {"eV": 3.92, "share_near_the_defect": 0.88}, "lowest_empty": {"eV": 5.53, "share_near_the_defect": 0.77}}}, "top_over_its_two_ends_eV": {"r²SCAN": [1.87, 1.87]}, "top_over_the_lowest_form_eV": {"r²SCAN": 1.95}}], "lowest_route_in_any_direction": {"hops_in_a_repeat": 2, "repeat_A": 5.29, "highest_hop": 1, "migration_barrier_eV": {"r²SCAN": 1.95, "HSE06": 2.09, "DD-PBE0": 2.08, "PBEsol": 1.78}}}], "at_the_boundary": [{"defect": "the O vacancy", "searched": {"PET-MAD": {"starts": 42, "forms": 13, "paths": 123}, "r²SCAN": {"forms": 10, "paths": 12, "further_tops_looked_at": 42}}, "forms": [{"form": "A", "emptiest_O_site_before_it_was_emptied": {"height_A": 1.74, "neighbours_A": {"Hf": [2.05, 2.11, 2.24, 2.27], "O": [2.49, 2.54, 2.62, 2.64, 2.66, 2.69]}, "next_atom_beyond_those_A": 3.09, "Voronoi_volume_A3": 11.6}, "nearest_atom_to_that_site_now_A": 1.9, "levels": {"r²SCAN": {"highest_filled": {"eV": 2.47, "share_near_the_defect": 0.86}, "lowest_empty": {"eV": 4.57, "share_near_the_defect": 0.64}}, "HSE06": {"highest_filled": {"eV": 2.89, "share_near_the_defect": 0.87}, "lowest_empty": {"eV": 5.65, "share_near_the_defect": 0.65}}}, "over_the_lowest_form_eV": {"r²SCAN": 0.0}}, {"form": "B", "emptiest_O_site_before_it_was_emptied": {"height_A": 1.72, "neighbours_A": {"Hf": [2.11, 2.12, 2.26, 2.27]}, "next_atom_beyond_those_A": 2.56, "Voronoi_volume_A3": 12.2}, "nearest_atom_to_that_site_now_A": 1.88, "levels": {"r²SCAN": {"highest_filled": {"eV": 2.51, "share_near_the_defect": 0.88}, "lowest_empty": {"eV": 4.67, "share_near_the_defect": 0.7}}}, "over_the_lowest_form_eV": {"r²SCAN": 0.23}}, {"form": "C", "emptiest_O_site_before_it_was_emptied": {"height_A": 1.88, "neighbours_A": {"Hf": [2.03, 2.03, 2.1]}, "next_atom_beyond_those_A": 2.53, "Voronoi_volume_A3": 13.2}, "nearest_atom_to_that_site_now_A": 1.9, "levels": {"r²SCAN": {"highest_filled": {"eV": 2.71, "share_near_the_defect": 0.87}, "lowest_empty": {"eV": 4.63, "share_near_the_defect": 0.61}}}, "over_the_lowest_form_eV": {"r²SCAN": 0.23}}, {"form": "D", "emptiest_O_site_before_it_was_emptied": {"height_A": 0.01, "neighbours_A": {"Hf": [2.08, 2.11, 2.16]}, "next_atom_beyond_those_A": 2.53, "Voronoi_volume_A3": 13.4}, "nearest_atom_to_that_site_now_A": 2.04, "levels": {"r²SCAN": {"highest_filled": {"eV": 3.01, "share_near_the_defect": 0.86}, "lowest_empty": {"eV": 4.8, "share_near_the_defect": 0.21}}}, "over_the_lowest_form_eV": {"r²SCAN": 0.36}}, {"form": "E", "emptiest_O_site_before_it_was_emptied": {"height_A": 0.35, "neighbours_A": {"Hf": [2.0, 2.08, 2.2]}, "next_atom_beyond_those_A": 2.56, "Voronoi_volume_A3": 12.8}, "nearest_atom_to_that_site_now_A": 1.92, "levels": {"r²SCAN": {"highest_filled": {"eV": 2.92, "share_near_the_defect": 0.87}, "lowest_empty": {"eV": 4.81, "share_near_the_defect": 0.07}}}, "over_the_lowest_form_eV": {"r²SCAN": 0.43}}, {"form": "F", "emptiest_O_site_before_it_was_emptied": {"height_A": 3.8, "neighbours_A": {"Hf": [2.12, 2.17, 2.24, 2.29]}, "next_atom_beyond_those_A": 2.56, "Voronoi_volume_A3": 12.4}, "nearest_atom_to_that_site_now_A": 2.11, "levels": {"r²SCAN": {"highest_filled": {"eV": 2.58, "share_near_the_defect": 0.87}, "lowest_empty": {"eV": 4.75, "share_near_the_defect": 0.51}}}, "over_the_lowest_form_eV": {"r²SCAN": 0.45}}, {"form": "G", "emptiest_O_site_before_it_was_emptied": {"height_A": 2.08, "neighbours_A": {"Hf": [2.04, 2.1, 2.21]}, "next_atom_beyond_those_A": 2.61, "Voronoi_volume_A3": 13.7}, "nearest_atom_to_that_site_now_A": 1.99, "levels": {"r²SCAN": {"highest_filled": {"eV": 2.76, "share_near_the_defect": 0.85}, "lowest_empty": {"eV": 4.65, "share_near_the_defect": 0.58}}}, "over_the_lowest_form_eV": {"r²SCAN": 0.48}}], "main_hops": [{"hop": 1, "between_forms": ["G", "C"], "atoms_that_move_A": [["O", 2.53]], "O_at_the_top": {"height_A": 2.09, "neighbours_A": {"Hf": [1.96, 2.23]}, "next_atom_beyond_those_A": 2.5, "Voronoi_volume_A3": 15.4, "Bader_charge_e": -1.51, "moment_muB": 0.0}, "levels": {"r²SCAN": {"highest_filled": {"eV": 3.12, "share_near_the_defect": 0.84}, "lowest_empty": {"eV": 4.31, "share_near_the_defect": 0.76}}}, "top_over_its_two_ends_eV": {"r²SCAN": [1.4, 1.65]}, "top_over_the_lowest_form_eV": {"r²SCAN": 1.88}}, {"hop": 2, "between_forms": ["G", "C"], "atoms_that_move_A": [["O", 2.37]], "O_at_the_top": {"height_A": 1.71, "neighbours_A": {"Hf": [2.01, 2.09, 2.27]}, "next_atom_beyond_those_A": 2.69, "Voronoi_volume_A3": 14.3, "Bader_charge_e": -1.5, "moment_muB": 0.03}, "levels": {"r²SCAN": {"highest_filled": {"eV": 3.61, "share_near_the_defect": 0.83}, "lowest_empty": {"eV": 4.42, "share_near_the_defect": 0.68}}, "HSE06": {"highest_filled": {"eV": 4.21, "share_near_the_defect": 0.84}, "lowest_empty": {"eV": 5.44, "share_near_the_defect": 0.7}}}, "top_over_its_two_ends_eV": {"r²SCAN": [1.66, 1.91]}, "top_over_the_lowest_form_eV": {"r²SCAN": 2.14}}, {"hop": 3, "between_forms": ["D", "A"], "atoms_that_move_A": [["O", 2.38]], "O_at_the_top": {"height_A": 1.06, "neighbours_A": {"Hf": [1.95, 1.96]}, "next_atom_beyond_those_A": 2.63, "Voronoi_volume_A3": 15.3, "Bader_charge_e": -1.36}, "levels": {"r²SCAN": {"highest_filled": {"eV": 3.47, "share_near_the_defect": 0.62}, "lowest_empty": {"eV": 4.76, "share_near_the_defect": 0.4}}, "HSE06": {"highest_filled": {"eV": 4.03, "share_near_the_defect": 0.62}, "lowest_empty": {"eV": 5.84, "share_near_the_defect": 0.49}}}, "top_over_its_two_ends_eV": {"r²SCAN": [1.86, 2.21]}, "top_over_the_lowest_form_eV": {"r²SCAN": 2.21}}, {"hop": 4, "between_forms": ["A", "D"], "atoms_that_move_A": [["O", 2.42]], "O_at_the_top": {"height_A": 1.06, "neighbours_A": {"Hf": [1.97, 1.98]}, "next_atom_beyond_those_A": 2.62, "Voronoi_volume_A3": 14.6, "Bader_charge_e": -1.43, "moment_muB": 0.01}, "levels": {"r²SCAN": {"highest_filled": {"eV": 3.54, "share_near_the_defect": 0.87}, "lowest_empty": {"eV": 4.71, "share_near_the_defect": 0.61}}, "HSE06": {"highest_filled": {"eV": 4.1, "share_near_the_defect": 0.88}, "lowest_empty": {"eV": 5.78, "share_near_the_defect": 0.69}}}, "top_over_its_two_ends_eV": {"r²SCAN": [2.22, 1.87]}, "top_over_the_lowest_form_eV": {"r²SCAN": 2.22}}], "lowest_route_along_[001]": {"hops_in_a_repeat": 2, "repeat_A": {"[001]": 5.3, "normal to [001]": 0.0}, "highest_hop": 2, "migration_barrier_eV": {"r²SCAN": 2.14, "HSE06": 2.26, "DD-PBE0": 2.25, "PBEsol": 1.94}}, "lowest_route_along_the_normal_to_[001]": {"hops_in_a_repeat": 4, "repeat_A": {"[001]": 0.84, "normal to [001]": 7.23}, "highest_hop": 4, "migration_barrier_eV": {"r²SCAN": 2.22, "HSE06": 2.37, "DD-PBE0": 2.36, "PBEsol": 2.08}}}], "result": {"in the perfect crystal": {"migration_barrier_eV": {"r²SCAN": 1.95, "HSE06": 2.09, "DD-PBE0": 2.08, "PBEsol": 1.78}}, "along [001]": {"migration_barrier_eV": {"r²SCAN": 2.14, "HSE06": 2.26, "DD-PBE0": 2.25, "PBEsol": 1.94}}, "along the normal to [001]": {"migration_barrier_eV": {"r²SCAN": 2.22, "HSE06": 2.37, "DD-PBE0": 2.36, "PBEsol": 2.08}}, "segregation_energy_eV_negative_if_bound": {"r²SCAN": -0.45, "HSE06": -0.41, "DD-PBE0": -0.41, "PBEsol": -0.45}, "easiest_top_over_the_lowest_state_in_the_perfect_crystal_eV": {"r²SCAN": 1.7, "HSE06": 1.85, "DD-PBE0": 1.84, "PBEsol": 1.49}, "easiest_direction_less_the_perfect_crystal_eV": {"r²SCAN": 0.19, "HSE06": 0.17, "DD-PBE0": 0.17, "PBEsol": 0.16}, "agreement": "The methods agree on the sign. In r²SCAN, HSE06, DD-PBE0 and PBEsol the migration barrier is higher along the boundary. They span 0.03 eV, or 16% of the largest.", "with_the_segregation_energy_counted": {"about": "That difference plus the segregation energy is the change in the activation energy of the flux that this defect carries, while it's dilute and in equilibrium with the perfect crystal. A strongly bound one soon fills its sites, and then gains less. Another defect may carry more.", "easiest_direction_less_the_perfect_crystal_eV": {"r²SCAN": -0.25, "HSE06": -0.24, "DD-PBE0": -0.24, "PBEsol": -0.29}, "agreement": "The methods agree on the sign. In r²SCAN, HSE06, DD-PBE0 and PBEsol that flux has a lower activation energy along the boundary. They span 0.05 eV, or 17% of the largest."}, "log10_rates": {"about": "The common logarithm of (kT/h) exp(−E/kT), per second, with that migration barrier as E. The prefactor is assumed, and entropies and correlation are left out, so it may be off by a few powers of ten. It's for a defect that is already there.", "at_400_C": {"easiest direction": {"r²SCAN": -2.9, "HSE06": -3.8, "DD-PBE0": -3.7, "PBEsol": -1.4, "spread": 2.4}, "perfect crystal": {"r²SCAN": -1.5, "HSE06": -2.5, "DD-PBE0": -2.4, "PBEsol": -0.2, "spread": 2.3}}, "at_1000_C": {"easiest direction": {"r²SCAN": 5.0, "HSE06": 4.5, "DD-PBE0": 4.5, "PBEsol": 5.7, "spread": 1.2}, "perfect crystal": {"r²SCAN": 5.7, "HSE06": 5.2, "DD-PBE0": 5.2, "PBEsol": 6.4, "spread": 1.2}}}}, "structures": {"of": "the O vacancy, at the boundary, relaxed in r²SCAN", "cell_A": [[9.7484, 7.2311, 0.0], [-6.1364, 7.2311, 0.0], [0.0, 0.0, 32.7046]], "boundary_at_z_A": 16.35, "symbols": "Hf Hf Hf Hf Hf Hf Hf Hf Hf Hf Hf Hf O O O O O O O O O O O O O O O O O O O O O O O O O O O O O O Hf Hf Hf Hf Hf Hf Hf Hf Hf Hf Hf Hf Hf Hf Hf Hf Hf Hf Hf Hf Hf Hf Hf Hf Hf Hf Hf Hf Hf Hf Hf Hf Hf Hf Hf Hf Hf Hf Hf Hf Hf Hf Hf Hf Hf Hf Hf Hf Hf Hf Hf Hf Hf Hf Hf Hf Hf Hf Hf Hf Hf Hf Hf Hf Hf Hf Hf Hf Hf Hf Hf Hf Hf Hf Hf Hf Hf Hf Hf Hf Hf Hf Hf Hf Hf Hf Hf Hf Hf Hf Hf Hf Hf Hf Hf Hf O O O O O O O O O O O O O O O O O O O O O O O O O O O O O O O O O O O O O O O O O O O O O O O O O O O O O O O O O O O O O O O O O O O O O O O O O O O O O O O O O O O O O O O O O O O O O O O O O O O O O O O O O O O O O O O O O O O O O O O O O O O O O O O O O O O O O O O O O O O O O O O O O O O O O O O O O O O O O O O O O O O O O O O O O O O O O O O O O O O O O O O O O", "lowest_form_A": [[1.39, 6.67, 0.08], [4.88, 0.76, 1.82], [4.46, 4.38, 30.88], [1.81, 3.05, 32.62], [0.55, 13.9, 0.08], [4.03, 8.0, 1.82], [3.61, 11.61, 30.88], [0.97, 10.28, 32.62], [5.84, 13.9, 0.08], [9.33, 8.0, 1.82], [8.91, 11.61, 30.88], [6.26, 10.28, 32.62], [3.87, 0.85, 0.01], [1.18, 1.12, 0.36], [-0.11, 6.23, 1.72], [2.53, 6.29, 1.74], [2.33, 3.21, 1.88], [1.91, 6.83, 30.82], [2.95, 2.68, 30.96], [0.32, 2.62, 30.99], [0.76, 4.74, 32.35], [3.45, 4.46, 32.7], [3.03, 8.08, 0.01], [0.34, 8.35, 0.36], [-0.95, 13.46, 1.72], [1.69, 13.52, 1.74], [1.49, 10.44, 1.88], [1.07, 14.06, 30.82], [2.11, 9.91, 30.96], [-0.53, 9.85, 30.99], [-0.08, 11.97, 32.35], [2.61, 11.69, 32.7], [8.32, 8.08, 0.01], [5.64, 8.35, 0.36], [4.35, 13.46, 1.72], [6.98, 13.52, 1.74], [6.78, 10.44, 1.88], [6.36, 14.06, 30.82], [7.4, 9.91, 30.96], [4.77, 9.85, 30.99], [5.22, 11.97, 32.35], [7.9, 11.69, 32.7], [3.92, 4.57, 2.05], [1.32, 6.5, 3.46], [1.28, 3.03, 3.62], [3.98, 4.33, 5.53], [3.92, 0.89, 5.69], [1.32, 2.79, 7.05], [0.42, 6.58, 7.24], [3.95, 0.64, 9.15], [3.06, 4.42, 9.34], [0.45, 6.33, 10.69], [0.4, 2.88, 10.87], [3.08, 4.2, 12.77], [3.07, 0.72, 12.94], [0.48, 2.66, 14.38], [-0.49, 6.47, 14.55], [2.96, 0.67, 16.19], [2.79, 4.17, 16.35], [0.09, 2.84, 18.14], [0.16, 6.3, 18.4], [2.76, 4.36, 19.76], [3.65, 0.6, 19.94], [0.09, 6.52, 21.85], [0.99, 2.74, 22.01], [3.57, 0.83, 23.37], [3.62, 4.27, 23.56], [0.91, 2.98, 25.46], [0.96, 6.42, 25.65], [3.55, 4.51, 27.02], [4.44, 0.73, 27.18], [0.88, 6.65, 29.08], [1.76, 2.89, 29.24], [4.35, 0.95, 30.66], [3.08, 11.8, 2.05], [0.47, 13.73, 3.45], [0.44, 10.26, 3.62], [3.14, 11.56, 5.52], [3.08, 8.12, 5.69], [0.48, 10.02, 7.05], [-0.42, 13.81, 7.23], [3.11, 7.86, 9.14], [2.22, 11.66, 9.33], [-0.39, 13.56, 10.68], [-0.44, 10.13, 10.86], [2.24, 11.42, 12.75], [2.25, 7.94, 12.89], [-0.36, 9.9, 14.35], [-1.29, 13.7, 14.55], [2.17, 7.85, 16.25], [1.9, 11.4, 16.37], [-0.76, 10.09, 18.16], [-0.67, 13.53, 18.4], [1.93, 11.6, 19.77], [2.82, 7.83, 19.95], [-0.75, 13.75, 21.85], [0.14, 9.97, 22.01], [2.73, 8.06, 23.37], [2.78, 11.5, 23.56], [0.07, 10.21, 25.46], [0.12, 13.65, 25.66], [2.71, 11.74, 27.02], [3.6, 7.96, 27.18], [0.04, 13.88, 29.08], [0.91, 10.12, 29.24], [3.51, 8.18, 30.66], [8.37, 11.8, 2.05], [5.77, 13.73, 3.46], [5.73, 10.26, 3.62], [8.43, 11.56, 5.52], [8.38, 8.12, 5.68], [5.78, 10.02, 7.04], [4.88, 13.81, 7.24], [8.41, 7.87, 9.13], [7.51, 11.66, 9.33], [4.92, 13.57, 10.69], [4.86, 10.12, 10.85], [7.54, 11.44, 12.75], [7.57, 7.94, 12.88], [4.95, 9.89, 14.35], [4.01, 13.67, 14.53], [7.5, 7.84, 16.25], [7.22, 11.42, 16.35], [4.54, 10.1, 18.15], [4.63, 13.54, 18.39], [7.23, 11.59, 19.76], [8.11, 7.83, 19.96], [4.55, 13.76, 21.85], [5.44, 9.97, 22.01], [8.02, 8.06, 23.37], [8.08, 11.5, 23.56], [5.36, 10.21, 25.46], [5.42, 13.65, 25.65], [8.01, 11.74, 27.02], [8.9, 7.96, 27.18], [5.34, 13.88, 29.08], [6.21, 10.12, 29.24], [8.8, 8.18, 30.66], [-0.29, 2.84, 2.08], [1.18, 1.02, 3.24], [3.86, 0.56, 3.66], [0.06, 4.76, 3.81], [2.73, 4.74, 3.84], [2.54, 2.61, 5.28], [-0.11, 2.56, 5.31], [1.39, 6.86, 5.46], [4.03, 6.34, 5.95], [0.39, 4.57, 6.78], [3.04, 4.03, 7.32], [0.05, 1.12, 7.44], [2.7, 1.07, 7.48], [1.68, 6.14, 8.91], [4.33, 6.1, 8.93], [1.35, 3.17, 9.07], [4.0, 2.65, 9.59], [0.31, 0.87, 10.48], [2.95, 0.41, 10.9], [4.49, 4.66, 11.07], [1.84, 4.57, 11.12], [1.64, 2.45, 12.6], [4.32, 2.52, 12.58], [0.57, 6.6, 12.72], [3.27, 6.2, 13.1], [4.56, 4.35, 14.48], [1.96, 4.14, 14.48], [4.47, 1.01, 14.6], [3.21, 6.16, 16.0], [0.5, 6.49, 16.36], [1.24, 2.52, 16.35], [3.85, 2.5, 16.66], [4.22, 4.63, 18.03], [1.58, 4.52, 17.98], [2.62, 0.41, 18.21], [5.28, 0.81, 18.53], [3.74, 2.61, 19.54], [1.06, 3.09, 19.98], [4.02, 6.08, 20.14], [1.36, 6.08, 20.17], [2.37, 1.01, 21.6], [5.02, 1.06, 21.64], [2.69, 3.98, 21.77], [0.05, 4.52, 22.3], [3.66, 6.28, 23.09], [1.0, 6.83, 23.64], [4.83, 2.5, 23.77], [2.19, 2.55, 23.8], [2.35, 4.7, 25.22], [-0.3, 4.75, 25.26], [3.53, 0.42, 25.38], [0.88, 0.98, 25.93], [4.5, 2.74, 26.75], [1.86, 3.26, 27.24], [-0.49, 6.19, 27.4], [2.16, 6.24, 27.43], [3.18, 1.13, 28.86], [0.52, 1.15, 28.9], [3.46, 4.18, 29.04], [0.77, 4.64, 29.47], [-0.7, 6.46, 30.62], [-1.13, 10.07, 2.08], [0.34, 8.25, 3.24], [3.01, 7.79, 3.66], [-0.78, 11.99, 3.81], [1.89, 11.98, 3.84], [1.7, 9.84, 5.28], [-0.95, 9.8, 5.3], [0.55, 14.09, 5.46], [3.19, 13.57, 5.95], [-0.45, 11.81, 6.78], [2.2, 11.26, 7.32], [-0.79, 8.35, 7.44], [1.85, 8.3, 7.48], [0.84, 13.38, 8.89], [3.49, 13.34, 8.94], [0.51, 10.41, 9.06], [3.16, 9.87, 9.59], [-0.52, 8.1, 10.46], [2.12, 7.61, 10.9], [3.66, 11.88, 11.07], [1.0, 11.83, 11.09], [0.8, 9.72, 12.54], [3.47, 9.72, 12.56], [-0.26, 13.84, 12.72], [2.42, 13.43, 13.07], [3.73, 11.56, 14.44], [1.13, 11.36, 14.46], [1.03, 8.17, 14.57], [3.69, 8.22, 14.6], [2.36, 13.38, 15.99], [-0.32, 13.71, 16.36], [0.32, 9.89, 16.38], [2.98, 9.72, 16.66], [3.38, 11.86, 18.02], [0.74, 11.8, 18.02], [1.79, 7.62, 18.22], [4.42, 8.04, 18.5], [2.9, 9.84, 19.54], [0.22, 10.33, 20.0], [3.18, 13.32, 20.14], [0.52, 13.34, 20.18], [1.53, 8.24, 21.6], [4.18, 8.29, 21.64], [1.85, 11.21, 21.78], [-0.8, 11.75, 22.3], [2.82, 13.51, 23.09], [0.16, 14.07, 23.64], [3.99, 9.73, 23.77], [1.35, 9.78, 23.81], [1.5, 11.93, 25.22], [-1.14, 11.98, 25.26], [2.69, 7.65, 25.39], [0.03, 8.21, 25.94], [3.66, 9.97, 26.75], [1.02, 10.49, 27.24], [-1.33, 13.42, 27.4], [1.32, 13.47, 27.43], [2.34, 8.36, 28.86], [-0.32, 8.38, 28.9], [2.61, 11.42, 29.04], [-0.07, 11.87, 29.47], [-1.54, 13.69, 30.62], [4.16, 10.07, 2.08], [5.63, 8.25, 3.24], [8.31, 7.79, 3.66], [4.52, 11.99, 3.81], [7.18, 11.98, 3.84], [6.99, 9.85, 5.28], [4.34, 9.8, 5.31], [5.84, 14.09, 5.46], [8.48, 13.57, 5.95], [4.84, 11.81, 6.78], [7.49, 11.26, 7.32], [4.5, 8.35, 7.44], [7.15, 8.3, 7.48], [6.13, 13.37, 8.9], [8.78, 13.34, 8.94], [5.8, 10.41, 9.06], [8.46, 9.88, 9.6], [4.78, 8.1, 10.46], [7.41, 7.63, 10.89], [8.95, 11.88, 11.06], [6.3, 11.84, 11.1], [6.1, 9.73, 12.54], [8.76, 9.74, 12.58], [5.03, 13.88, 12.74], [7.71, 13.44, 13.09], [9.02, 11.59, 14.47], [6.42, 11.37, 14.46], [6.37, 8.17, 14.57], [9.04, 8.19, 14.59], [7.62, 13.41, 15.98], [4.94, 13.78, 16.33], [5.63, 9.9, 16.37], [8.32, 9.73, 16.61], [8.68, 11.85, 18.02], [6.04, 11.81, 18.0], [7.08, 7.64, 18.22], [9.71, 8.03, 18.49], [8.2, 9.84, 19.52], [5.52, 10.33, 19.98], [8.47, 13.3, 20.14], [5.82, 13.33, 20.18], [6.83, 8.24, 21.6], [9.48, 8.3, 21.63], [7.15, 11.21, 21.77], [4.5, 11.75, 22.3], [8.11, 13.5, 23.09], [5.46, 14.06, 23.64], [9.29, 9.73, 23.77], [6.64, 9.78, 23.81], [6.8, 11.93, 25.22], [4.15, 11.98, 25.27], [7.98, 7.65, 25.39], [5.33, 8.21, 25.94], [8.96, 9.97, 26.75], [6.31, 10.49, 27.24], [3.96, 13.42, 27.4], [6.61, 13.47, 27.43], [7.64, 8.36, 28.86], [4.97, 8.38, 28.9], [7.91, 11.42, 29.04], [5.22, 11.87, 29.47], [3.75, 13.69, 30.62]], "top_of_the_easiest_route_A": [[1.39, 6.67, 0.08], [4.88, 0.76, 1.82], [4.46, 4.38, 30.88], [1.81, 3.05, 32.62], [0.55, 13.9, 0.08], [4.03, 8.0, 1.82], [3.61, 11.61, 30.88], [0.97, 10.28, 32.62], [5.84, 13.9, 0.08], [9.33, 8.0, 1.82], [8.91, 11.61, 30.88], [6.26, 10.28, 32.62], [3.87, 0.85, 0.01], [1.18, 1.12, 0.36], [-0.11, 6.23, 1.72], [2.53, 6.29, 1.74], [2.33, 3.21, 1.88], [1.91, 6.83, 30.82], [2.95, 2.68, 30.96], [0.32, 2.62, 30.99], [0.76, 4.74, 32.35], [3.45, 4.46, 32.7], [3.03, 8.08, 0.01], [0.34, 8.35, 0.36], [-0.95, 13.46, 1.72], [1.69, 13.52, 1.74], [1.49, 10.44, 1.88], [1.07, 14.06, 30.82], [2.11, 9.91, 30.96], [-0.53, 9.85, 30.99], [-0.08, 11.97, 32.35], [2.61, 11.69, 32.7], [8.32, 8.08, 0.01], [5.64, 8.35, 0.36], [4.35, 13.46, 1.72], [6.98, 13.52, 1.74], [6.78, 10.44, 1.88], [6.36, 14.06, 30.82], [7.4, 9.91, 30.96], [4.77, 9.85, 30.99], [5.22, 11.97, 32.35], [7.9, 11.69, 32.7], [3.92, 4.56, 2.05], [1.32, 6.5, 3.45], [1.29, 3.03, 3.61], [4.0, 4.34, 5.51], [3.95, 0.9, 5.68], [1.35, 2.8, 7.03], [0.45, 6.6, 7.23], [4.0, 0.65, 9.13], [3.09, 4.44, 9.31], [0.52, 6.34, 10.67], [0.48, 2.92, 10.85], [3.3, 4.24, 12.73], [3.11, 0.74, 12.92], [0.48, 2.61, 14.27], [-0.41, 6.49, 14.52], [3.07, 0.5, 16.27], [2.75, 4.12, 16.45], [0.01, 2.87, 18.15], [0.13, 6.26, 18.41], [2.7, 4.33, 19.81], [3.59, 0.56, 19.98], [0.04, 6.5, 21.88], [0.93, 2.71, 22.04], [3.52, 0.81, 23.39], [3.58, 4.25, 23.58], [0.88, 2.96, 25.48], [0.93, 6.4, 25.68], [3.52, 4.5, 27.03], [4.42, 0.71, 27.19], [0.87, 6.65, 29.09], [1.74, 2.88, 29.25], [4.34, 0.95, 30.66], [3.08, 11.8, 2.05], [0.48, 13.74, 3.45], [0.45, 10.26, 3.62], [3.16, 11.57, 5.52], [3.1, 8.14, 5.68], [0.51, 10.04, 7.04], [-0.39, 13.83, 7.22], [3.15, 7.88, 9.12], [2.25, 11.68, 9.32], [-0.35, 13.58, 10.64], [-0.39, 10.14, 10.85], [2.28, 11.43, 12.74], [2.26, 7.99, 12.91], [-0.43, 9.96, 14.26], [-1.26, 13.74, 14.53], [2.21, 7.78, 16.28], [1.73, 11.42, 16.41], [-0.85, 10.04, 18.21], [-0.73, 13.5, 18.4], [1.87, 11.57, 19.81], [2.74, 7.8, 19.97], [-0.8, 13.73, 21.87], [0.09, 9.94, 22.04], [2.68, 8.04, 23.39], [2.74, 11.48, 23.59], [0.03, 10.2, 25.48], [0.09, 13.64, 25.67], [2.68, 11.74, 27.03], [3.58, 7.94, 27.19], [0.03, 13.88, 29.09], [0.9, 10.11, 29.25], [3.5, 8.18, 30.66], [8.38, 11.8, 2.05], [5.78, 13.74, 3.45], [5.74, 10.27, 3.62], [8.45, 11.57, 5.52], [8.4, 8.13, 5.68], [5.8, 10.04, 7.03], [4.91, 13.83, 7.23], [8.46, 7.89, 9.12], [7.56, 11.68, 9.31], [4.96, 13.58, 10.67], [4.9, 10.14, 10.83], [7.63, 11.45, 12.72], [7.55, 7.96, 12.87], [4.98, 9.91, 14.29], [4.02, 13.68, 14.53], [7.52, 7.78, 16.27], [7.08, 11.4, 16.45], [4.42, 10.07, 18.18], [4.56, 13.49, 18.4], [7.16, 11.56, 19.81], [8.04, 7.82, 19.96], [4.49, 13.73, 21.88], [5.38, 9.94, 22.03], [7.98, 8.04, 23.39], [8.03, 11.48, 23.58], [5.33, 10.2, 25.48], [5.38, 13.63, 25.68], [7.98, 11.74, 27.03], [8.87, 7.94, 27.19], [5.32, 13.88, 29.09], [6.2, 10.11, 29.25], [8.8, 8.18, 30.66], [-0.29, 2.84, 2.08], [1.18, 1.02, 3.23], [3.86, 0.57, 3.65], [0.08, 4.77, 3.8], [2.74, 4.75, 3.84], [2.56, 2.62, 5.26], [-0.09, 2.57, 5.3], [1.41, 6.87, 5.45], [4.06, 6.36, 5.93], [0.42, 4.59, 6.76], [3.07, 4.04, 7.3], [0.08, 1.13, 7.43], [2.73, 1.08, 7.47], [1.73, 6.17, 8.87], [4.37, 6.13, 8.89], [1.38, 3.19, 9.04], [4.03, 2.65, 9.58], [0.41, 0.9, 10.42], [3.05, 0.36, 10.91], [4.51, 4.69, 10.97], [1.89, 4.61, 11.07], [1.74, 2.52, 12.6], [4.4, 2.36, 12.47], [0.57, 6.72, 12.68], [3.25, 6.17, 13.22], [3.77, 3.84, 14.64], [1.89, 0.93, 14.65], [4.52, 1.0, 14.66], [3.28, 6.11, 16.01], [0.57, 6.41, 16.35], [1.02, 2.96, 16.23], [3.6, 2.38, 16.91], [4.14, 4.59, 18.07], [1.5, 4.54, 18.11], [2.58, 0.3, 18.24], [5.19, 0.76, 18.49], [3.7, 2.58, 19.64], [1.01, 3.03, 20.0], [3.96, 6.07, 20.14], [1.3, 6.09, 20.21], [2.32, 0.98, 21.62], [4.97, 1.03, 21.67], [2.6, 3.98, 21.82], [-0.02, 4.49, 22.3], [3.61, 6.25, 23.12], [0.96, 6.81, 23.66], [4.79, 2.48, 23.79], [2.14, 2.52, 23.83], [2.31, 4.69, 25.23], [-0.34, 4.73, 25.28], [3.49, 0.4, 25.4], [0.84, 0.96, 25.95], [4.47, 2.72, 26.76], [1.83, 3.24, 27.25], [-0.51, 6.18, 27.41], [2.14, 6.23, 27.44], [3.16, 1.13, 28.86], [0.5, 1.15, 28.9], [3.44, 4.18, 29.05], [0.76, 4.64, 29.47], [-0.71, 6.46, 30.62], [-1.13, 10.07, 2.08], [0.34, 8.25, 3.23], [3.02, 7.81, 3.65], [-0.76, 12.0, 3.8], [1.9, 11.98, 3.84], [1.72, 9.86, 5.27], [-0.94, 9.81, 5.3], [0.57, 14.1, 5.45], [3.21, 13.58, 5.94], [-0.42, 11.82, 6.76], [2.23, 11.27, 7.31], [-0.76, 8.36, 7.42], [1.88, 8.32, 7.47], [0.89, 13.4, 8.87], [3.53, 13.35, 8.93], [0.53, 10.45, 9.04], [3.17, 9.89, 9.6], [-0.4, 8.13, 10.36], [2.25, 7.56, 10.92], [3.68, 11.9, 11.06], [1.03, 11.87, 11.09], [0.89, 9.7, 12.5], [3.53, 9.71, 12.56], [-0.3, 13.96, 12.67], [2.39, 13.44, 13.13], [3.86, 11.61, 14.29], [1.16, 11.32, 14.46], [1.06, 8.21, 14.63], [3.72, 8.24, 14.63], [2.43, 13.34, 16.0], [-0.24, 13.53, 16.32], [0.01, 10.12, 16.33], [2.77, 9.74, 16.7], [3.28, 11.84, 18.07], [0.65, 11.77, 18.12], [1.7, 7.63, 18.24], [4.31, 7.99, 18.41], [2.85, 9.81, 19.59], [0.18, 10.27, 20.03], [3.11, 13.32, 20.14], [0.45, 13.33, 20.19], [1.48, 8.22, 21.62], [4.13, 8.26, 21.65], [1.78, 11.21, 21.81], [-0.87, 11.72, 22.3], [2.77, 13.49, 23.12], [0.12, 14.04, 23.66], [3.95, 9.71, 23.78], [1.3, 9.76, 23.83], [1.46, 11.92, 25.23], [-1.18, 11.96, 25.28], [2.65, 7.64, 25.4], [0.0, 8.19, 25.94], [3.63, 9.96, 26.76], [0.99, 10.48, 27.25], [-1.35, 13.41, 27.41], [1.3, 13.46, 27.44], [2.32, 8.36, 28.86], [-0.34, 8.38, 28.9], [2.6, 11.41, 29.05], [-0.08, 11.87, 29.47], [-1.55, 13.69, 30.62], [4.17, 10.07, 2.08], [5.64, 8.25, 3.23], [8.32, 7.8, 3.65], [4.53, 12.0, 3.8], [7.2, 11.98, 3.84], [7.01, 9.85, 5.26], [4.36, 9.81, 5.29], [5.87, 14.1, 5.45], [8.51, 13.58, 5.94], [4.88, 11.82, 6.76], [7.52, 11.27, 7.31], [4.53, 8.37, 7.42], [7.18, 8.32, 7.47], [6.18, 13.39, 8.88], [8.83, 13.34, 8.92], [5.83, 10.45, 9.05], [8.5, 9.9, 9.6], [4.86, 8.14, 10.38], [7.5, 7.6, 10.89], [9.0, 11.9, 11.06], [6.35, 11.85, 11.09], [6.16, 9.72, 12.51], [8.82, 9.68, 12.54], [5.02, 13.89, 12.71], [7.71, 13.44, 13.14], [9.33, 11.65, 14.17], [6.62, 11.22, 14.47], [6.36, 8.15, 14.62], [8.99, 8.23, 14.63], [7.74, 13.29, 15.98], [5.04, 13.56, 16.34], [5.43, 10.0, 16.36], [8.16, 9.72, 16.68], [8.58, 11.84, 18.07], [5.94, 11.76, 18.11], [6.99, 7.62, 18.22], [9.64, 8.02, 18.39], [8.16, 9.82, 19.56], [5.46, 10.25, 20.0], [8.41, 13.28, 20.17], [5.74, 13.3, 20.22], [6.78, 8.22, 21.61], [9.42, 8.27, 21.65], [7.08, 11.19, 21.8], [4.43, 11.72, 22.3], [8.06, 13.48, 23.12], [5.41, 14.04, 23.66], [9.25, 9.71, 23.78], [6.6, 9.76, 23.83], [6.76, 11.92, 25.23], [4.11, 11.96, 25.28], [7.95, 7.64, 25.4], [5.3, 8.19, 25.94], [8.93, 9.95, 26.76], [6.28, 10.47, 27.25], [3.94, 13.41, 27.41], [6.59, 13.46, 27.44], [7.62, 8.36, 28.86], [4.95, 8.38, 28.9], [7.9, 11.41, 29.05], [5.22, 11.87, 29.47], [3.75, 13.69, 30.62]]}, "notes_on_the_results": {"doubts": ["For the O vacancy, at the boundary: the final single point at its highest point along [001] is magnetic, which lowers it by 0.11 eV in r²SCAN, and it wasn't relaxed in that state.", "For the O vacancy, at the boundary: the final single point at its highest point along the normal to [001] is magnetic, which lowers it by 0.18 eV in r²SCAN, 0.16 eV in HSE06 and 0.16 eV in DD-PBE0, and it wasn't relaxed in that state.", "For the O vacancy, in the perfect crystal: the final single point at its highest point in any direction is magnetic, which lowers it by 0.13 eV in r²SCAN, 0.20 eV in HSE06 and 0.21 eV in DD-PBE0, and it wasn't relaxed in that state."]}, "run_times": ["search for forms and paths on the learned potential PET-MAD, 3 runs (323 atoms): 103 to 5,782 s each on 16 vCPUs (AMD EPYC, AMD EPYC 9755, Intel Xeon).", "r²SCAN relaxations of forms, paths and saddles in the DFT code, 37 runs (323 atoms): 282 to 12,526 s each on 32 vCPUs (AMD EPYC, AMD EPYC 9755, Intel Xeon, Intel Xeon 6975P-C).", "search for forms and paths on the learned potential PET-MAD, 23 runs (239 to 323 atoms): 1 to 2,647 s each on 8 vCPUs (AMD EPYC, AMD EPYC 9755, Intel Xeon).", "r²SCAN relaxations of forms, paths and saddles in the DFT code, 29 runs (323 atoms): 17 to 533 s each on one H100.", "force constants on the learned potential PET-MAD, from which DFT's optimiser starts, 2 runs (323 atoms): 139 to 142 s each on 8 vCPUs (AMD EPYC 9755).", "r²SCAN single point, with a search for lower electronic states, in the DFT code, 15 runs (239 to 323 atoms): 27 to 201 s each on one H100.", "HSE06 stresses of the perfect crystal, for its lattice, in the DFT code (12 atoms): 42 s on 16 vCPUs (AMD EPYC).", "HSE06 single point, with a search for lower electronic states, in the DFT code, 6 runs (239 to 323 atoms): 88 to 538 s each on one H100.", "r²SCAN electronic permittivity of the perfect crystal (12 atoms): 29 s on 16 vCPUs (AMD EPYC).", "DD-PBE0 stresses of the perfect crystal, for its lattice, in the DFT code (12 atoms): 34 s on 16 vCPUs (AMD EPYC).", "DD-PBE0 single point, with a search for lower electronic states, in the DFT code, 6 runs (239 to 323 atoms): 112 to 782 s each on one H100.", "PBEsol stresses of the perfect crystal, for its lattice, in the DFT code (12 atoms): 10 s on 16 vCPUs (AMD EPYC).", "PBEsol single point, with a search for lower electronic states, in the DFT code, 6 runs (239 to 323 atoms): 18 to 336 s each on one H100.", "r²SCAN single point, with a search for lower electronic states, in the DFT code (324 atoms): 47 s on one H200.", "HSE06 single point, with a search for lower electronic states, in the DFT code, 2 runs (240 to 324 atoms): 86 to 142 s each on one H200.", "DD-PBE0 single point, with a search for lower electronic states, in the DFT code, 2 runs (240 to 324 atoms): 99 to 173 s each on one H200.", "PBEsol single point, with a search for lower electronic states, in the DFT code, 2 runs (240 to 324 atoms): 21 to 27 s each on one H200.", "r²SCAN band edges of the perfect crystal (12 atoms): 5 s on 16 vCPUs (AMD EPYC).", "HSE06 band edges of the perfect crystal (12 atoms): 14 s on 16 vCPUs (AMD EPYC).", "DD-PBE0 band edges of the perfect crystal (12 atoms): 16 s on 16 vCPUs (AMD EPYC).", "PBEsol band edges of the perfect crystal (12 atoms): 4 s on 16 vCPUs (AMD EPYC).", "r²SCAN relaxations of forms, paths and saddles in the DFT code, 4 runs (239 atoms): 866 to 2,949 s each on 16 vCPUs (Intel Xeon)."]}